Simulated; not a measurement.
{"formula": "PbMgCd2F8", "space_group": "P2/m", "property": "orbital make-up of the electronic states", "method": {"name": "r²SCAN, with Löwdin's projections of the states", "program": "our DFT code", "known_error": "In our tests on 61 crystals, our DFT code and VASP agreed within 0.05 eV on a centre and 1 point on a share nine times in ten, but another choice of orbitals often changes a share by 10 to 60% of itself, and typically moves a centre by 0.1 eV, or by 0.3 for an early metal's d and 0.7 for a metal's p."}, "notes": ["Our DFT code projects the states on free atoms' orbitals, made orthogonal by Löwdin's method, and our own script averages over energy, so counts and shares are approximate.", "A shell's centre is the mean energy of the middle 80% of its filled states, over all its element's atoms, and its marks are the means around their 10% and 90% points. Its count includes its share of the bonds, so a formally empty shell has one too.", "What a shell has below the lowest energy that is counted, as in the 2s bands of N, O and F, is left out, so its count can be short.", "In our tests against measurement (in arXiv:1505.05245 and arXiv:2007.11150), r²SCAN put the d states of Zn and Cd 1.6 to 3.2 eV too high.", "Energies are from the valence-band top, and states are counted down to −12 eV, or −17 for Pb 6s and Cd 4d. A shell may have gaps between its marks, so its centre is a mean and needn't be a level. Weight in a distant band can pull a mark far out, and the centre too.", "The shares of the highest filled and the lowest empty state are means over any states that are degenerate with them. Those within 0.3 eV can differ, since a flatter band nearby can outweigh that state.", "The rest of the states lies in shells that aren't named, such as most elements' outer s, or in no orbital, as between the atoms. Most metals' empty p shells aren't projected on, so their neighbours' counts and shares take in part of that weight.", "These states are calculated without spin–orbit coupling, which would split Pb 6p.", "The remaining notes are on the crystal's structure and ground state.", "Without spin–orbit coupling, the gap in r²SCAN of a halide of Tl or Pb is typically about 10% too narrow.", "With spin–orbit coupling a gap in r²SCAN is usually too narrow, so it needn't be nearer the real one than the gap without."], "values": {"filled_shells": {"Pb 6s": {"electrons_per_atom": 1.9, "centre_eV": -4.43, "lower_mark_eV": -7.0, "upper_mark_eV": -0.2}, "Pb 6p": {"electrons_per_atom": 0.6, "centre_eV": -3.52, "lower_mark_eV": -5.0, "upper_mark_eV": -2.6}, "Cd 4d": {"electrons_per_atom": 10.0, "centre_eV": -5.95, "lower_mark_eV": -6.5, "upper_mark_eV": -3.5}, "F 2p": {"electrons_per_atom": 5.8, "centre_eV": -2.89, "lower_mark_eV": -5.0, "upper_mark_eV": -1.7}}, "shares_within_0.3_eV_of_the_valence_band_top_percent": {"F 2p": 63, "Pb 6s": 34, "Cd 4d": 2, "the rest": 2}, "shares_within_0.3_eV_of_the_conduction_band_bottom_percent": {"Pb 6p": 47, "F 2p": 13, "Pb 6s": 1, "the rest": 39}, "shares_of_the_highest_filled_state_percent": {"F 2p": 64, "Pb 6s": 34, "Cd 4d": 2, "the rest": 1}, "shares_of_the_lowest_empty_state_percent": {"Pb 6p": 50, "F 2p": 13, "the rest": 37}}, "structure": {"cell": {"a": 5.025, "b": 7.029, "c": 5.072, "beta": 90.89}, "sites": [["Pb", "1a", 0, 0, 0], ["Mg", "1b", 0, 0.5, 0], ["Cd", "2l", 0.5, 0.2674, 0.5], ["F", "2m", 0.3712, 0, 0.7141], ["F", "2n", 0.3021, 0.5, 0.7344], ["F", "4o", 0.1695, 0.2911, 0.2104]], "relaxed_in": "r²SCAN", "starting_structure": "a calculated one from the Alexandria database"}, "ground_state": {"method": "r²SCAN", "program": "our DFT code", "energy_above_hull_meV_per_atom": 69, "magnetic_order": "none"}, "run_times": {"this_property": ["Our DFT code, r²SCAN single point with density of states (12 atoms, 100 k-points, 968-point k-mesh for the density of states): 31 s on 16 vCPUs (Intel Xeon)."]}}